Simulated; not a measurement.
{"formula": "Cs2RbYF6", "space_group": "Fm-3m", "property": "surface energy and band edges", "of": {"face": "(2 1 0)", "termination": "half a plane of Cs, with F at 0.11 Å beneath it as cut"}, "method": {"name": "r²SCAN on a slab", "program": "dft"}, "notes": ["The cut leaves half of one plane on each side, and a face that ends in a whole plane can have very different values.", "The cut breaks 19.2 Cs–F (3.42 Å), 3.8 Rb–F (2.66 Å) and 1.9 Y–F (2.16 Å) bonds per nm², for the two new faces together.", "The slab is bare and stoichiometric. A learned potential (PET-OMat) chose its cut and starting positions, from which r²SCAN relaxed it, with its middle held.", "The remaining notes are on the crystal's structure and ground state.", "A real form can lie above another if it is made at high pressure or temperature. DFT can also misrank two forms, as r²SCAN puts rutile above anatase, and hcp Co above bcc.", "The gap of a halide in r²SCAN is typically 25 to 35% too narrow, by our tests."], "caution": "Some of these results are doubtful; see the notes after them.", "values": {"surface_energy_J_per_m2": null, "ionisation_energy_eV": null, "electron_affinity_eV": null}, "structure": {"cell": {"a": 9.652}, "sites": [["Cs", "8c", 0.25, 0.25, 0.25], ["Rb", "4a", 0, 0, 0], ["Y", "4b", 0.5, 0.5, 0.5], ["F", "24e", 0.2758, 0, 0]], "relaxed_in": "r²SCAN", "starting_structure": "a measured one from the Crystallography Open Database", "slab": {"atoms": 80, "thickness_A": 17.3, "surface_cell": {"a": 9.65, "b": 11.82, "gamma": 114.1}}}, "ground_state": {"method": "r²SCAN", "program": "dft", "energy_above_hull_meV_per_atom": 11, "magnetic_order": "none"}, "notes_on_the_results": {"notes": ["More than 3.5 Å below the face, neighbouring atoms move 0.6 Å against each other as the slab relaxes, so it may no longer be a piece of this crystal. So its figures are unreliable, and none is given as a value.", "The remaining notes are on the crystal's structure and ground state.", "The crystal lies 11 meV per atom above another structure of this formula, one from Alexandria in space group P-1."], "on_the_method": {"known_error": "None applies, since it gives no value."}}, "run_times": {"this_property": ["The learned potential PET-OMat, first guess at the structure, which DFT may not use (10 atoms): 11 s on 4 vCPUs (Intel Xeon).", "The learned potential PET-OMat, screening and relaxations of candidate slabs, 5 runs (at most 128 atoms): from 3.1 min to 7.2 min (both of those: 1 face) on 16 vCPUs, summing to 23 min.", "r²SCAN single point, 17 runs: from 17 s (20 atoms, 36 k-points) to 5.2 min (80 atoms, 32 k-points, cell with vacuum) on 16 vCPUs, summing to 27 min.", "r²SCAN single point, 6 runs (10 atoms): from 8 s (81 k-points) to 2.1 min (1,472 k-points) on 4 vCPUs (AMD EPYC), summing to 4.3 min.", "r²SCAN single point (10 atoms, 108 k-points): 6 s on 4 vCPUs (AMD EPYC).", "r²SCAN relaxation in a fixed cell, 8 runs (cell with vacuum): from 25 s (50 atoms, 4 k-points, 5 steps) to 97 s (80 atoms, 4 k-points, 7 steps) on 16 vCPUs, summing to 7.6 min.", "r²SCAN single point with band energies, 3 runs (cell with vacuum): from 76 s (90 atoms, 6 k-points, bands at 14 k-points) to 84 s (80 atoms, 6 k-points, bands at 14 k-points) on 16 vCPUs (AMD EPYC), summing to 4.0 min.", "r²SCAN single point with band energies (10 atoms, 3×3×3 k-mesh, bands at 1 k-point): 5 s on 4 vCPUs (AMD EPYC).", "HSE06 single point with band energies (10 atoms, 3×3×3 k-mesh, bands at 1 k-point): 7 s on 16 vCPUs (AMD EPYC).", "HSE06 single point (50 atoms, 4 k-points, cell with vacuum): 96 s on 16 vCPUs (AMD EPYC).", "Together these used 17 vCPU-hours.", "These runs were for 8 cuts of its faces together."]}}